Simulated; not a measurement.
{"formula": "Sr2YCu2GaO7", "space_group": "Ima2", "property": "a calculation that gave no result", "of": {"calculation": "magnetocrystalline anisotropy", "settings": {"functional": "r2SCAN", "self-consistent": false}}, "method": {"name": "magnetocrystalline anisotropy, for the crystal as relaxed in r²SCAN", "program": "dft"}, "notes": ["The remaining notes are on the crystal's structure and ground state.", "r²SCAN can choose the wrong magnetic order, or give one to a crystal that really has none."], "caution": "The crystal's structure or ground state is in some doubt; see the notes after the results.", "structure": {"cell": {"a": 22.901, "b": 5.462, "c": 5.369}, "sites": [["Sr", "8c", 0.1508, 0.0151, 0], ["Y", "4a", 0, 0, 0.0025], ["Cu", "8c", 0.0713, 0.5007, 0.0029], ["Ga", "4b", 0.25, 0.5699, 0.96], ["O", "4b", 0.25, 0.617, 0.6096], ["O", "8c", 0.062, 0.2466, 0.2497], ["O", "8c", 0.0644, 0.7474, 0.2556], ["O", "8c", 0.176, 0.0416, 0.5241]], "relaxed_in": "r²SCAN", "starting_structure": "a calculated one from the Materials Project"}, "ground_state": {"method": "r²SCAN", "program": "dft", "energy_above_hull_meV_per_atom": 0, "magnetic_order": "antiferromagnetic"}, "notes_on_the_results": {"notes": ["The anisotropy is not settled, since the spins' response to spin–orbit coupling could not be solved in second variation. Self-consistent runs, which don't need that response, weren't made.", "The remaining notes are on the crystal's structure and ground state.", "Without a U, the gap in r²SCAN of a compound with moments on an open d shell can be several times too narrow."]}, "run_times": {"this_calculation": ["r²SCAN single point with force-theorem magnetic anisotropy, stopped by an error (26 atoms, 64 k-points, spin-polarised): 2.4 min on 16 vCPUs (AMD EPYC).", "r²SCAN single point (26 atoms, 64 k-points, spin-polarised): 50 s on 16 vCPUs (AMD EPYC).", "pymatgen, Ewald sums of magnetic dipoles: 1 s on 4 vCPUs (AMD EPYC).", "Together these used 52 vCPU-minutes."]}}